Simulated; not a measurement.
{"formula": "TiAl", "space_group": "P4/mmm", "property": "relaxed structure and ground state", "method": {"name": "LAK", "program": "VASP 6.6.1", "in_general": "The crystal is relaxed with density functional theory in VASP, a plane-wave PAW code, using LAK, a meta-GGA functional, with spin. DFT starts from a learned potential's guess (PET-MAD or PET-OMat) where that lies near the starting structure, and from the starting structure too where the guess goes far. A few collinear magnetic orders are tried wherever a moment survives, and the relaxation keeps the starting symmetry unless such an order lowers it. All this is at 0 K, for perfectly ordered crystals, without zero-point energy, spin–orbit coupling, a Hubbard U or long-range dispersion forces. VASP gives the energies, forces and stresses, and our own optimiser moves the atoms and the cell, with the stress corrected for the finite cutoff."}, "values": {"volume_Å3_per_atom": 16.5, "density_g_per_cm3": 3.77, "formation_energy_eV_per_atom": -0.458, "band_gap_eV": 0.0, "magnetic_order": "antiferromagnetic", "net_spin_moment_μB_per_formula_unit": 0.0, "largest_atomic_spin_moment_μB": 0.61}, "structure": {"cell": {"a": 2.825, "c": 4.134}, "sites": [["Ti", "1a", 0, 0, 0], ["Al", "1d", 0.5, 0.5, 0.5]], "relaxed_in": "LAK", "starting_structure": "a calculated one from the Materials Project", "before_relaxation": {"space_group": "P4/mmm", "cell": {"a": 2.811, "c": 4.066}, "sites": [["Ti", "1a", 0, 0, 0], ["Al", "1d", 0.5, 0.5, 0.5]]}}, "notes_on_the_results": {"notes": ["Relaxed TiAl: space group P4/mmm, 2 atoms in the primitive cell, 16.50 Å³ per atom, 3.77 g/cm³", "Neighbours: Ti has 4 Ti at 2.83 Å and 8 Al at 2.87 Å [cuboctahedron]. Al has 4 Al at 2.83 Å and 8 Ti at 2.87 Å [cuboctahedron].", "Formation energy: −0.458 eV per atom, from ω-Ti (space group P6/mmm, ferrimagnetic in LAK, unlike the real metal; LAK puts this form 16 meV per atom lower than hcp Ti) and fcc Al (space group Fm-3m).", "Magnetism: antiferromagnetic, with no net moment. Spins are opposed in half of the Ti–Ti pairs at 2.83 Å and in half at 4.00 Å. The spins form (112) layers 1.4 Å apart, two up and two down. The moments within atomic spheres, whose radii are about 0.4 of each atom's shortest bond and so grow with it, are Ti ±0.61 μB.", "This is the lowest state found from nine collinear starts. On the structure relaxed from parallel spins, rougher runs with fewer k-points give the states these energies in meV per Ti, by the share of Ti–Ti pairs that are opposed: this order (half at 2.84 Å, half at 4.01 Å and all at 4.10 Å), −11.0; half at 2.84 Å, half at 4.01 Å and none at 4.10 Å (0.5 μB on Ti), −7.0; all at 2.84 Å, none at 4.01 Å and all at 4.10 Å, −1.5; none at 2.84 Å, none at 4.01 Å and all at 4.10 Å, −0.4; parallel, 0. With each relaxed and with the full k-points, this state lies 14.0 meV per Ti below parallel spins. The list leaves out further states, from +4.9 up.", "This order strains the crystal by up to 0.2% and shifts atoms by up to 0.02 Å, which is averaged out in the structure above.", "Band gap (LAK): none, so it is a metal. The density of states at the Fermi level, averaged over about 0.1 eV, is 0.56 per eV per atom."]}, "run_times": {"this_calculation": ["VASP, LAK single point, 16 runs (light settings): from 25 s (2 atoms, 150 k-points, spin-polarised) to 14 min (8 atoms, 384 k-points, spin-polarised) on 4 vCPUs (Intel Xeon), summing to 51 min.", "VASP, LAK single point (8 atoms, 1,000 k-points, spin-polarised): 7.0 min on 16 vCPUs (AMD EPYC).", "The learned potential PET-OMat, finite-difference Hessian to precondition DFT's relaxation, 8 runs: from 9 s (8 atoms) to 11 s (4 atoms) on 4 vCPUs (AMD EPYC), summing to 79 s.", "VASP, LAK relaxation, 2 runs (spin-polarised): 2.7 min (2 atoms, 1,372 k-points, 3 steps) and 4.5 min (4 atoms, 288 k-points, 4 steps) on 4 vCPUs (Intel Xeon).", "VASP, LAK relaxation, 6 runs (spin-polarised): from 3.2 min (2 atoms, 4,000 k-points, 4 steps) to 21 min (8 atoms, 1,000 k-points, 4 steps) on 16 vCPUs, summing to 62 min.", "VASP, LAK single point with band energies (8 atoms, 1,000 k-points, bands at 166 k-points, spin-polarised): 11 min on 16 vCPUs (AMD EPYC).", "Together these used 25 vCPU-hours."]}}